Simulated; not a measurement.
{"formula": "Ag3Mg2SbO6", "space_group": "P3_112", "property": "second-order optical susceptibility", "method": {"name": "r²SCAN perturbation theory to third order, for the electrons at low frequency with the ions held", "program": "The DFT code, with our own scripts for the figures over directions", "known_error": "In our tests on CdTe, ZnGeP₂, GaAs and ZnO, whose gaps in r²SCAN are under 1.5 eV, the largest entries were 1.2, 1.2, 1.35 and 3.2 times those measured with infrared light (ZnO's by Zu et al., arXiv:2304.14532), and a smaller entry was far rougher."}, "notes": ["The response has local fields but no excitons, and keeps r²SCAN's own gap, which is about 1.5 eV on its k-mesh, though a mesh can miss the band edges.", "d is half of χ⁽²⁾, in Voigt's notation with x along a and z along c. Symmetry, and Kleinman's at low frequency, gives the entries that aren't listed, and all change sign in the inverted crystal.", "A powder's d is Kurtz and Perry's root mean square over orientations, which ignores phase matching. The largest d is a size, without its sign.", "Miller's ratio is the powder's d over the cube of the mean linear susceptibility.", "A direction in square brackets is a lattice vector's.", "The values leave out spin–orbit coupling.", "The remaining notes are on the crystal's structure and ground state.", "r²SCAN puts Cu's and Ag's filled d levels too high, so such a compound's gap is typically 0.8 to 1.5 eV too narrow, and can close."], "values": {"powder_d_pm_per_V": 0.0, "largest_d_with_pump_and_harmonic_polarised_alike_pm_per_V": 0.01, "light_polarised_for_that_d": "along [1 −1 0]", "d_pm_per_V": {"d22": 0.01}, "refractive_indices_for_light_polarised": {"across c": 2.238, "along c": 2.186}, "miller_ratio_pm_per_V": 0.0}, "structure": {"cell": {"a": 5.356, "c": 18.71}, "sites": [["Ag", "3a", 0.107, 0.893, "1/3"], ["Ag", "3a", 0.4441, 0.5559, "1/3"], ["Ag", "3a", 0.7813, 0.2187, "1/3"], ["Mg", "3b", 0.4451, 0.5549, "5/6"], ["Mg", "3b", 0.7784, 0.2216, "5/6"], ["Sb", "3b", 0.1118, 0.8882, "5/6"], ["O", "6c", 0.0957, 0.2079, 0.5549], ["O", "6c", 0.1118, 0.5424, 0.1117], ["O", "6c", 0.4314, 0.2074, 0.8883]], "relaxed_in": "r²SCAN", "starting_structure": "a guess, made by putting other elements into another crystal's structure, and relaxing or resizing it with learned potentials"}, "ground_state": {"method": "r²SCAN", "program": "dft", "energy_above_hull_meV_per_atom": 0, "magnetic_order": "none"}, "run_times": {"this_property": ["r²SCAN DFPT Raman tensors and χ⁽²⁾ with their ground state (36 atoms, 50 k-points, 98-point k-mesh for the density and further k-points of its own for the field's response): 9.0 min on 16 vCPUs (AMD EPYC)."]}}